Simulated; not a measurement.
{"formula": "LaCoO3", "space_group": "C2/c", "property": "magnetic ground state among collinear orders", "method": {"name": "r²SCAN+U (U = 2.3 eV on Co)", "program": "dft", "known_error": "On oxides and halides with a U in our tests, it told rightly whether a magnet has a net moment or is an antiferromagnet in 158 of 184, missed measured ordered moments by 0.3 μB on average, and gave an order to 10 of 11 that really have none. Its competing phases and elements may have used any of our builds. Put on one zero, their energies agreed within 0.13 meV per atom in nine of ten, but about one magnetic run in fifty ended in another state."}, "notes": ["A crystal with this formula and space group has been made, but this one began from another, predicted structure, and needn't have the same arrangement of atoms.", "In a compound of low-spin Fe, Co or Ni without moments, the gap in r²SCAN+U can be too wide as well as too narrow."], "values": {"magnetic_order": "none", "kind_of_order_is_decided_in_this_method": true, "net_moment_μB_per_formula_unit": 0.0}, "measured": ["Measured on LaCoO3 (phase not stated): saturation moment per atom 0.12 μB (10 K, tensile-strained epitaxial film on LSAT(110), magnetization curve).", "Measured on LaCoO3 (perovskite, pseudocubic): saturation moment per atom 0.7 μB (10 K, per Co, at 25 kOe in plane; epitaxial film, tensile-strained on SrTiO3/Si(100), SQUID magnetometry).", "Measured on LaCoO3 (phase not stated): saturation moment per atom 0.14 μB (film, 10 K, epitaxially strained on LSAT(111))."], "structure": {"cell": {"a": 5.331, "b": 9.175, "c": 4.827, "beta": 100.44}, "sites": [["La", "4e", 0, 0.3327, 0.25], ["Co", "4a", 0, 0, 0], ["O", "4e", 0, 0.8384, 0.25], ["O", "8f", 0.2441, 0.0795, 0.3058]], "relaxed_in": "r²SCAN+U (U = 2.3 eV on Co)", "starting_structure": "a calculated one from the Alexandria database"}, "ground_state": {"method": "r²SCAN+U", "program": "dft", "energy_above_hull_meV_per_atom": 56}, "notes_on_the_results": {"notes": ["The crystal lies 56 meV per atom above another structure of this formula, one from the Materials Project in space group R-3c.", "No lower state came from starting with parallel or opposed spins.", "A run that starts from free atoms' orbitals, with high parallel spins, ends instead in another insulating state with moments of 1.7 μB. That lies 181 meV per atom above the lowest state that a search of the orbitals finds, with both on a starting guess that a learned potential had relaxed and DFT hadn't."]}}